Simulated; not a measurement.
{"formula": "BaAc2PtO5", "space_group": "P4/mbm", "property": "refractive index and optical absorption", "method": {"name": "r²SCAN with spin–orbit coupling, by independent particles, with the shift that would give HSE06's gap without the coupling, and without excitons, local fields or phonons", "program": "dft", "known_error": "In our tests it missed 15 measured gaps of compounds of Tl, Pb or Bi by 0.4 eV on average, mostly too low, and eight refractive indices were 4% too high."}, "notes": ["Each transition is smeared by 0.1 eV, which limits how well an onset is placed.", "If this gap lies between the filled and the empty d levels of Pt, excitations within that shell can absorb light far below it.", "The onsets share the error of HSE06's gap. We have no test on such crystals, and in our tests on nine compounds of Pd, Pt or Ir without moments, none an oxide, fluoride or chloride, HSE06 missed the measured gap by 0.3 eV on average, either way.", "The remaining notes are on the crystal's structure and ground state.", "In our tests on compounds of Rh, Ir, Pd, Pt or Au with oxygen or a halogen, the gap in r²SCAN was typically 30 to 50% narrower than HSE06's, which may itself be too wide.", "With spin–orbit coupling a gap in r²SCAN is usually too narrow, so it needn't be nearer the real one than the gap without."], "values": {"refractive_index_at_long_wavelengths": 2.18, "electronic_permittivity": 4.75, "refractive_index_at_589_nm": 2.25, "refractive_index_at_589_nm_by_polarisation": {"across c": 2.24, "along c": 2.25}, "birefringence_at_long_wavelengths": 0.014, "birefringence_at_589_nm": 0.012, "abbe_number": 24, "onset_of_direct_absorption_at_1_per_μm_eV": 3.66, "onset_above_band_gap_eV": 0.2, "onset_of_direct_absorption_at_10_per_μm_eV": 4.09, "direct_absorption_at_589_nm_per_μm": 0, "efficiency_of_an_ideal_solar_cell_0.5_μm_thick_by_direct_absorption_percent": 0.6}, "structure": {"cell": {"a": 7.13, "c": 5.987}, "sites": [["Ba", "2a", 0, 0, 0], ["Pt", "2d", 0, 0.5, 0], ["Ac", "4h", 0.1747, 0.6747, 0.5], ["O", "2b", 0, 0, 0.5], ["O", "8k", 0.3595, 0.8595, 0.241]], "relaxed_in": "r²SCAN", "starting_structure": "a guess, made by putting other elements into another crystal's structure, and relaxing or resizing it with learned potentials"}, "ground_state": {"method": "r²SCAN", "program": "dft", "energy_above_hull_meV_per_atom": 0, "magnetic_order": "none"}, "notes_on_the_results": {"notes": ["Every transition is moved up by 0.90 eV, which without the coupling would make the least direct gap 3.99 eV, as in HSE06. The coupling narrows r²SCAN's least direct gap by 0.33 eV, to 2.77 eV, which the shift makes 3.66 eV. It narrows r²SCAN's band gap by 0.15 eV, and the same change turns the 3.61 eV in HSE06 into 3.47 eV.", "The polarisations' onsets lie close together: their spread, from where one reaches 1 per μm to where all do, is 0.02 eV.", "Up to 11 eV, the mean ε₂, smoothed by 0.1 eV, has peaks of 2.2 at 5.0 eV, 6.2 at 8.1 eV and 5.1 at 9.9 eV.", "Without the coupling, by the same functional and shift, absorption would reach 1 per μm at 3.99 eV, which is 0.38 eV above its band gap of 3.61 eV; the index at 589 nm would be 2.24; the Abbe number would be 25.0; a film's efficiency would be 0.0%."]}, "run_times": {"this_property": ["r²SCAN single point (18 atoms, 36 k-points): 17 s on 4 vCPUs (Intel Xeon).", "HSE06 single point with band energies (18 atoms, 36 k-points, bands at 5 k-points): 37 s on 32 vCPUs (Intel Xeon).", "r²SCAN+SOC single point with band energies (18 atoms, 36 k-points, with a search for the band edges over many further k-points): 7.7 min on 16 vCPUs (Intel Xeon).", "r²SCAN+SOC single point with independent-particle optics (18 atoms, 54 k-points, 3,456-point k-mesh for the optics, 260 empty bands): 96 min on 32 vCPUs (Intel Xeon).", "r²SCAN single point with independent-particle optics (18 atoms, 54 k-points, 3,456-point k-mesh for the optics, 130 empty bands): 5.5 min on 16 vCPUs (Intel Xeon).", "r²SCAN single point with independent-particle optics (18 atoms, 48 k-points, 130 empty bands, k·p interpolation between the k-points): 12 min on 4 vCPUs (Intel Xeon).", "Together these used 56 vCPU-hours."]}}